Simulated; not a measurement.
{"formula": "Co2HfSi", "space_group": "Cmcm", "property": "band gap and magnetic moments under pressure", "method": {"name": "r²SCAN, from cells of slightly less and more volume with the shape and atoms relaxed, at 0 K", "program": "dft", "known_error": "In our tests of r²SCAN on nine mostly stiff crystals without moments, the gap's dE/d ln V was on average 1.0 eV from the measured one and its dE/dP 7 meV per GPa, though a soft crystal's error per GPa can be many times that, and those tests say nothing of a magnet's slopes."}, "notes": ["The slopes leave out spin–orbit coupling, which can change them.", "The remaining notes are on the crystal's structure and ground state.", "r²SCAN puts the magnetic metals Cr, Fe and Co too low in energy beside many of their compounds, so one that has been made can seem unstable, most of all where that element is among its competing phases.", "r²SCAN can choose the wrong magnetic order, or give one to a crystal that really has none."], "caution": "The crystal's structure or ground state is in some doubt; see the notes after the results.", "values": {"gap_slope_with_pressure_meV_per_GPa": -12.2, "gap_slope_with_log_volume_eV": 2.13, "least_direct_gap_slope_with_log_volume_eV": 2.2, "log_moment_slope_with_log_volume": 1.73, "hydrostatic_bulk_modulus_GPa": 175}, "structure": {"cell": {"a": 3.189, "b": 9.952, "c": 6.793}, "sites": [["Co", "8f", 0, 0.1405, 0.0478], ["Hf", "4c", 0, 0.4632, 0.25], ["Si", "4c", 0, 0.7382, 0.25]], "relaxed_in": "r²SCAN", "starting_structure": "a calculated one from the Alexandria database"}, "ground_state": {"method": "r²SCAN", "program": "dft", "energy_above_hull_meV_per_atom": 50, "band_gap_eV": 0.26, "band_gap_with_spin_orbit_eV": 0.25, "magnetic_order": "antiferromagnetic"}, "notes_on_the_results": {"notes": ["With 1% less and more volume (steps of 0.01 in ln V), and the shape and atoms relaxed, in the same magnetic order, the pressure changes by +1.78 and −1.71 GPa, which is a bulk modulus of 175 GPa. Each 1% of volume changes a by 0.35%, b by 0.35% and c by 0.31%.", "The r²SCAN gap changes by −22 meV when squeezed and by +21 meV when stretched, so dE/d ln V is 2.13 eV and dE/dP is −12.2 meV per GPa.", "The least direct gap changes by −22 meV when squeezed and by +22 meV when stretched, so its dE/d ln V is 2.20 eV and its dE/dP is −12.6 meV per GPa.", "The integral of the spin density's size, which is 0.72 μB per atom, changes by −1.75% when squeezed and by +1.72% when stretched, so d ln m/d ln V is 1.73.", "The remaining notes are on the crystal's structure and ground state.", "Calculated moments can open a gap as narrow as this crystal's in one that is really a metal, as r²SCAN's do in TaSe₂, though a real gap may also be wider."]}, "run_times": {"this_property": ["r²SCAN relaxation in a fixed cell, 6 runs (8 atoms, 400 k-points, spin-polarised): from 11 s (1 step) to 61 s (3 steps) on 16 vCPUs, summing to 2.2 min.", "r²SCAN single point with band energies, 3 runs (8 atoms, 400 k-points, bands at 220 k-points, spin-polarised): 18 to 48 s each on 16 vCPUs, summing to 87 s.", "Together these used 58 vCPU-minutes."]}}